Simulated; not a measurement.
{"formula": "PbAlO(BO3)", "space_group": "Pnma", "property": "relaxed structure and ground state", "method": {"name": "r²SCAN", "program": "VASP 6.6.1", "in_general": "The crystal is relaxed with density functional theory in VASP, a plane-wave PAW code, using r²SCAN, a meta-GGA functional, with spin. DFT starts from a learned potential's guess (PET-MAD or PET-OMat) where that lies near the starting structure, and from the starting structure too where the guess goes far. A few collinear magnetic orders are tried wherever a moment survives, and the relaxation keeps the starting symmetry unless such an order lowers it. All this is at 0 K, for perfectly ordered crystals, without zero-point energy, spin–orbit coupling, a Hubbard U or long-range dispersion forces. VASP gives the energies, forces and stresses, and our own optimiser moves the atoms and the cell, with the stress corrected for the finite cutoff.", "caveats": ["Spin–orbit coupling, which is left out, may narrow this gap. In our tests on 186 insulators with lead, pooled over methods from PBE and r²SCAN to hybrids and G₀W₀, it took 0.3 eV off the gap in the median, and up to 1.4."]}, "values": {"volume_Å3_per_atom": 11.58, "density_g_per_cm3": 6.33, "formation_energy_eV_per_atom": -2.534, "cohesive_energy_eV_per_atom": 5.93, "band_gap_eV": 3.39, "least_direct_gap_eV": 3.5, "magnetic_order": "none"}, "structure": {"cell": {"a": 7.013, "b": 5.746, "c": 8.046}, "sites": [["Pb", "4c", 0.0672, 0.25, 0.3622], ["Al", "4a", 0, 0, 0], ["B", "4c", 0.2709, 0.25, 0.757], ["O", "4c", 0.1644, 0.25, 0.9006], ["O", "4c", 0.4018, 0.25, 0.3891], ["O", "8d", 0.1731, 0.5438, 0.184]], "relaxed_in": "r²SCAN", "starting_structure": "a measured one from the Crystallography Open Database", "before_relaxation": {"space_group": "Pnma", "cell": {"a": 6.921, "b": 5.713, "c": 8.021}, "sites": [["Pb", "4c", 0.0623, 0.25, 0.3619], ["Al", "4a", 0, 0, 0], ["B", "4c", 0.2701, 0.25, 0.7585], ["O", "4c", 0.1669, 0.25, 0.9039], ["O", "4c", 0.4002, 0.25, 0.3885], ["O", "8d", 0.1722, 0.5436, 0.1844]]}}, "measured": ["Measured at an unlisted temperature: a = 6.921 Å, b = 5.713 Å and c = 8.021 Å (Park et al., Solid State Sciences 5, 565, 2003; COD 1533961). The relaxed volume is 2.2% larger. In the measured cell, the relaxed fractional coordinates put every atom within 0.04 Å of its measured place."], "notes_on_the_results": {"notes": ["Relaxed PbAlO(BO₃): space group Pnma, 28 atoms in the primitive cell, 11.58 Å³ per atom, 6.33 g/cm³", "Neighbours: Pb has 4 O (1 at 2.33, 2 at 2.34 and 1 at 2.36 Å) [PbO₄, all to one side, with angles of 68, 75, 93 and 125°]. Al has 6 O (2 at 1.83, 2 at 1.93 and 2 at 2.01 Å) [AlO₆ octahedron, angles 81 to 99°]. B has 3 O at 1.38 Å. O1 has 1 B at 1.38 Å and 2 Al at 2.01 Å. O2 has 2 Al at 1.83 Å (104° apart) and 2 Pb at 2.33 and 2.36 Å. O3 has 1 B at 1.38 Å, 1 Al at 1.93 Å (B–O–Al 128°) and 1 Pb at 2.34 Å. The shortest Al–Al distance is 2.87 Å, Pb–Al 3.28 Å and Pb–Pb 3.75 Å.", "Formation energy: −2.534 eV per atom, from fcc Pb (space group Fm-3m), fcc Al (space group Fm-3m), α-rhombohedral B (space group R-3m) and O₂ molecules.", "Magnetism: no moments survive from a start with parallel spins.", "Band gap (r²SCAN): 3.39 eV, indirect, from Γ to a point near k = (0.04, 0.23, 0.29). The least direct gap is 3.50 eV, at a point near k = (0, 0.13, 0). Spin–orbit coupling, which is left out, may narrow this gap. In our tests on 186 insulators with lead, pooled over methods from PBE and r²SCAN to hybrids and G₀W₀, it took 0.3 eV off the gap in the median, and up to 1.4. Here k is in the reciprocal axes of the conventional cell."]}, "run_times": {"this_calculation": ["VASP, r²SCAN single point (28 atoms, 16 k-points, spin-polarised, light settings): 10 min on 4 vCPUs (AMD EPYC).", "VASP, r²SCAN single point (28 atoms, 72 k-points): 5.0 min on 16 vCPUs (AMD EPYC).", "The learned potential PET-OMat, finite-difference Hessian to precondition DFT's relaxation (28 atoms): 10 s on 4 vCPUs (AMD EPYC).", "VASP, r²SCAN relaxation (28 atoms, 16 k-points, 4 steps): 6.7 min on 16 vCPUs (Intel Xeon).", "VASP, r²SCAN single point with band energies (28 atoms, 36 k-points, bands at 84 k-points): 14 min on 16 vCPUs (AMD EPYC).", "Together these used 7.5 vCPU-hours."]}}